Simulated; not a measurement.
{"formula": "ScCoGe", "space_group": "P4/nmm", "property": "magnetocrystalline anisotropy and orbital moments", "method": {"name": "r²SCAN with spin–orbit coupling, in the projected form, by second variation, summed by tetrahedra", "program": "dft", "known_error": "On 20 ferromagnetic metals in our tests, given their measured structures and orders, it had the measured easy direction for 16 and the anisotropy constant within a factor of two for 10, but another order can reverse its sign. r²SCAN has no unique form for spins that can tilt. On 60 random magnets with small cells, in the DFT code but with smearing, older PAW data and coarser k-meshes, the spin–orbit part in its multicollinear form, which we trust less, differed from the projected form's by a median of 21%, and had the other sign for 6. In the projected form, second variation came within 10% of self-consistent runs for 56 of the 58 of those that had both."}, "notes": ["In the calculated order, spins are opposed in all of the Co–Co pairs at 2.75 Å and in none at 3.89 Å. The real crystal's pattern can be another.", "The anisotropy is for 0 K, and includes the dipolar energy. We haven't tested the orbital moments against measurements.", "The remaining notes are on the crystal's structure and ground state.", "r²SCAN puts the magnetic metals Cr, Fe and Co too low in energy beside many of their compounds, so one that has been made can seem unstable, most of all where that element is among its competing phases.", "r²SCAN can give a metal moments that are too large, or that the real one lacks, and can choose the wrong order."], "caution": "The crystal's structure or ground state is in some doubt; see the notes after the results.", "structure": {"origin_choice": 2, "cell": {"a": 3.889, "c": 6.328}, "sites": [["Sc", "2c", 0.25, 0.25, 0.3074], ["Co", "2a", 0.75, 0.25, 0], ["Ge", "2c", 0.25, 0.25, 0.7721]], "relaxed_in": "r²SCAN", "starting_structure": "a calculated one from the Alexandria database"}, "values": {"anisotropy_constant_MJ_per_m3": 0.11, "anisotropy_energy_meV_per_magnetic_atom": 0.034, "easy_axis": "c", "direction_is_clear_of_the_k_point_error": true, "orbital_moments_μB": {"spins along c": {"Co": 0.056}, "spins along a": {"Co": 0.048}}}, "ground_state": {"method": "r²SCAN", "program": "dft", "energy_above_hull_meV_per_atom": 39, "magnetic_order": "antiferromagnetic"}, "notes_on_the_results": {"notes": ["Spin–orbit coupling is added to the collinear state by second variation. In r²SCAN the spin moments within atomic spheres are Co ±1.05 μB.", "The easy axis is c. Spins at right angles to it, along a, cost 0.0340 meV per magnetic atom more, so K = 0.114 MJ/m³, to within about 0.041 from the k-points and how they are summed.", "In meV per magnetic atom, the energy along a less that along c is made of +0.0281 from spin–orbit coupling in second variation with smearing, +0.0002 from removing the smearing and +0.0057 from the dipolar fields between the atoms (without a sample's shape). Half the change in each element's spin–orbit energy is Sc +0.0042, Co +0.0191, Ge +0.0042. That splits what two elements cause together equally between them, and would add up to the first part if second order were exact.", "Orbital moments are means over a site's atoms, projected on orthogonalised (Löwdin) atomic orbitals, in second variation, and positive where parallel to the atom's spin.", "The dipolar part is summed over the spin density of the run without spin–orbit coupling. It leaves out each atom's field on itself, taking an atom to be all the points that lie nearest to it. With touching spheres as the atoms, it would be +0.0047 meV per magnetic atom, in place of +0.0057.", "In its projected form, r²SCAN sees the spin density only along the direction that is being tested, so a tilt of the spins away from that direction has no exchange field.", "The finest k-mesh has 11,664 points. The directions' energies are summed on it by tetrahedra, which have no smearing but converge more slowly with the k-mesh. The density, the spin and orbital moments and the elements' shares have a Gaussian smearing of 0.1 eV. The PAW data and the cutoff, of 561 eV, are the defaults of the DFT code.", "The remaining notes are on the crystal's structure and ground state.", "The crystal lies 39 meV per atom above another structure of this formula, one from the Materials Project in space group Pnma."]}, "run_times": {"this_property": ["r²SCAN single point (6 atoms, 432 k-points, spin-polarised): 77 s on 4 vCPUs (Intel Xeon).", "NumPy and SciPy, dipolar sum over the spin density: 8 s on 4 vCPUs (Intel Xeon).", "r²SCAN single point with force-theorem magnetic anisotropy, continued from the converged state, 2 runs (6 atoms, 432 k-points, spin-polarised): 8.4 min (3,456-point k-mesh for the non-self-consistent bands) and 17 min (11,664-point k-mesh for the non-self-consistent bands) on 4 vCPUs (Intel Xeon).", "Together these used 1.8 vCPU-hours."]}}